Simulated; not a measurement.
{"formula": "YCo2NiGa4", "space_group": "R-3m", "property": "magnetic moments under pressure", "method": {"name": "r²SCAN, from cells of slightly less and more volume with the shape and atoms relaxed, at 0 K", "program": "dft", "known_error": "In our tests of r²SCAN on three strongly magnetic metals, the net moment's fall with pressure was within 12% of the measured one in two of them, but three times too small in YFe₂, and in 29 crystals whose d ln m/d ln V was 1 or more, another meta-GGA found no magnetic order in half, and typically differed by a factor of two in the rest."}, "notes": ["The remaining notes are on the crystal's structure and ground state.", "r²SCAN puts the magnetic metals Cr, Fe and Co too low in energy beside many of their compounds, so one that has been made can seem unstable, most of all where that element is among its competing phases.", "r²SCAN can give a metal moments that are too large, or that the real one lacks, and can choose the wrong order."], "caution": "The crystal's structure or ground state is in some doubt; see the notes after the results.", "structure": {"cell": {"a": 4.044, "c": 25.611}, "sites": [["Y", "3a", 0, 0, 0], ["Co", "6c", 0, 0, 0.2309], ["Ni", "3b", 0, 0, 0.5], ["Ga", "6c", 0, 0, 0.1318], ["Ga", "6c", 0, 0, 0.4043]], "relaxed_in": "r²SCAN", "starting_structure": "a calculated one from the Alexandria database"}, "values": {"log_moment_slope_with_log_volume": 1.73, "hydrostatic_bulk_modulus_GPa": 108}, "ground_state": {"method": "r²SCAN", "program": "dft", "energy_above_hull_meV_per_atom": 84, "magnetic_order": "antiferromagnetic"}, "notes_on_the_results": {"notes": ["With 2% less and more volume (steps of 0.02 in ln V), and the shape and atoms relaxed, in the same magnetic order, the pressure changes by +2.27 and −2.07 GPa, which is a bulk modulus of 108 GPa. Each 1% of volume changes a by 0.27% and c by 0.46%.", "The integral of the spin density's size, which is 0.42 μB per atom, changes by −3.57% when squeezed and by +3.34% when stretched, so d ln m/d ln V is 1.73.", "The remaining notes are on the crystal's structure and ground state.", "In its magnetic order, a distortion strains the crystal by up to 0.6%, which is averaged out in the structure that is given."]}, "run_times": {"this_property": ["r²SCAN relaxation in a fixed cell, 7 runs (16 atoms, 360 k-points, spin-polarised): from 37 s (2 steps) to 2.8 min (3 steps) on 16 vCPUs, summing to 8.8 min."]}}